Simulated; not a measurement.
{"material": "amorphous SiO₂/largely crystalline HfO₂ with an oxide layer of 75% Li and 25% Ba", "family": "dipole layers between amorphous silica and largely crystalline hafnia", "design": {"dopant": "Li", "codopant": "Ba", "share": 25}, "added_cations_1e14_per_cm2": {"Ba": 1.81, "Li": 5.44}, "method": "Learned potentials made this structure. NEP89 quenched the two films, and PET-MAD relaxed them, and then, with every mass set to 25 u, melted the middle of the stack at 5000 K, held it at 3200 K for 4.5 ps, cooled it to 1400 K in 9 ps and then to 100 K, and relaxed it. r²SCAN at 500 eV (PAW, Γ point, dipole correction) then relaxed it for up to 12 steps, towards 0.12 eV/Å. Atoms tagged 0 stayed where the potentials put them, and those tagged 2 moved as one body. The undoped stacks' and crystalline oxides' values were calculated beforehand in the DFT code, with the same PAW files. A threshold shift is the vacuum step of a blank, which is the same stack with a layer of HfO₂, less this stack's.", "check_against_measurements": "This method missed its check: for six elements, differences between mean shifts were 0.32 V off, where 0.25 was allowed and predicting no change gives 0.44. That supports a large change's direction, and not its size. The other quantities are unchecked. No measured shift was compared for Ba. No measured shift was compared for Li.", "limits": "There is no silicon channel, gate metal or fixed charge, and the layer was put at the interface by hand. The potentials have no explicit long-range electrostatics. PET-MAD's energies favour large dipoles more than r²SCAN's do, so it probably exaggerates differences between layers. The slab's free faces can set its gap. The melt's height is fixed by an assumed volume for each oxide, which the added thickness mostly repeats.", "note": "This is one small glass. Its step scatters from glass to glass by 0.6 to 1.2 V, depending on the layer, so only the mean of many is a prediction. A state's shares are as the DFT code divides it among the atoms, and another division would give other shares.", "zero_of_the_shifts": "The blank only adds HfO₂ to HfO₂, which should shift nothing, yet its vacuum step lies 0.26 ± 0.05 V from that of the stack with no layer, for an unknown cause. So the zero of these shifts is unsure by about that much, and those from the blank were mostly more negative than the measured ones.", "threshold_shift_of_all_cells_V": {"mean": -1.077, "standard_error": 0.077, "cells": 126, "mean_from_the_stack_with_no_layer": -0.805}, "r2SCAN": {"vacuum_step_hafnia_less_silica_eV": 0.714, "slab_gap_eV": 3.567, "highest_filled_state_shares": {"O": 0.95, "Si": 0.0, "Hf": 0.05, "Li": 0.0, "Ba": 0.0}, "lowest_empty_state_shares": {"O": 0.68, "Si": 0.24, "Hf": 0.02, "Li": 0.03, "Ba": 0.02}, "threshold_shift_V": -1.682, "largest_force_left_eV_per_angstrom": 0.095, "dopants": {"Ba": {"effective_coordination_number": 5.47, "oxygen_bond_angstrom": 2.757, "share_of_its_oxygens_on_Si": 0.6, "share_of_its_oxygens_on_Hf": 0.6}, "Li": {"effective_coordination_number": 2.96, "oxygen_bond_angstrom": 1.939, "share_of_its_oxygens_on_Si": 0.33, "share_of_its_oxygens_on_Hf": 0.72}}, "Si_O_Si_bridges": 42, "oxygens_on_one_Si": 12, "O_O_bonds": 0}, "structure_from_the_learned_potentials": {"cell_angstrom": [10.5, 10.5, 28.0], "elements": "O O O Si O O Si O O Si Si Si O O Si Si O Si O Si O Si Si Si O O Si O Si O O O Si Si O O Si O O Si O O Si O O O O O O O O O O Si O Si Si O O Si O O O O O O O O Si O O O O Hf Hf O O O O O O O O Hf Hf O O Hf O O O Hf O O O O Hf Hf O O O O Hf O Hf O O O Hf O Hf Hf O O O O O Hf Hf Hf O O O Hf Hf O O Hf O Hf O O O Hf O Hf O O O O Hf O Hf O Li O Li Li Li Li Li Ba O O Ba O O", "tags": "0110111100111100010000100000110111010111101111010000110011100111100010102121122122212112121111111122221112222122121112211221221112222211211222111111111111111", "positions_angstrom": [[9.99, 1.163, 5.348], [6.824, 1.273, 10.633], [5.408, 9.64, 10.608], [6.334, 0.602, 7.138], [10.217, 8.365, 9.344], [3.339, 9.406, 15.83], [8.063, 3.933, 11.868], [10.381, 8.99, 12.031], [8.33, 4.993, 7.84], [7.31, 4.896, 9.105], [0.128, 1.76, 9.237], [4.39, 8.593, 9.86], [8.156, 9.413, 10.576], [0.23, 2.966, 10.254], [10.016, 8.405, 7.729], [2.273, 7.023, 6.958], [2.165, 5.665, 6.06], [7.356, 6.634, 11.419], [5.89, 4.426, 8.424], [10.462, 2.546, 6.137], [2.137, 4.033, 8.129], [7.879, 7.685, 5.915], [4.722, 7.526, 12.477], [8.198, 4.75, 6.224], [9.816, 9.944, 7.228], [5.176, 10.099, 6.586], [4.969, 8.501, 6.808], [7.59, 0.715, 6.119], [6.651, 1.646, 13.71], [4.224, 6.395, 13.478], [8.616, 7.689, 7.352], [7.446, 2.79, 12.805], [0.577, 4.088, 11.351], [9.496, 8.51, 10.802], [2.608, 6.528, 8.483], [7.828, 3.849, 10.25], [9.007, 10.452, 5.903], [1.726, 8.632, 14.052], [3.552, 4.472, 10.212], [7.85, 0.298, 9.826], [2.201, 0.296, 12.056], [3.49, 7.952, 6.363], [4.777, 9.462, 16.588], [8.9, 7.076, 11.347], [9.274, 0.988, 9.627], [5.429, 1.06, 12.705], [8.546, 9.016, 5.151], [7.283, 5.28, 12.357], [6.987, 0.029, 8.503], [0.841, 7.789, 7.007], [8.214, 6.169, 5.381], [1.482, 3.083, 5.776], [4.963, 8.17, 17.583], [5.411, 0.658, 11.128], [6.249, 7.796, 6.07], [5.566, 3.624, 7.025], [2.388, 5.16, 9.375], [4.4, 9.007, 13.004], [1.51, 0.938, 9.476], [2.477, 4.132, 6.544], [10.492, 2.224, 7.72], [9.631, 4.17, 12.168], [4.01, 1.295, 10.465], [2.99, 9.42, 9.784], [4.207, 7.365, 10.904], [5.664, 2.043, 7.338], [4.088, 3.887, 6.397], [4.992, 8.235, 8.397], [2.587, 0.316, 10.507], [6.736, 4.058, 5.977], [1.086, 5.328, 10.394], [9.41, 3.754, 5.794], [3.574, 0.434, 20.835], [7.937, 9.571, 15.585], [2.161, 5.691, 21.32], [7.547, 2.021, 19.26], [4.677, 5.734, 18.061], [8.782, 2.192, 22.8], [8.784, 9.188, 22.801], [2.369, 5.575, 19.194], [1.046, 0.441, 21.035], [6.297, 3.942, 21.035], [0.724, 9.192, 22.847], [3.023, 10.066, 13.817], [10.078, 0.44, 22.427], [10.135, 2.047, 18.753], [10.206, 9.288, 18.35], [2.162, 9.191, 21.32], [10.42, 6.267, 14.6], [8.783, 5.692, 22.802], [7.515, 5.494, 15.968], [10.266, 8.123, 13.904], [10.17, 9.344, 15.571], [7.479, 6.078, 19.013], [10.382, 3.564, 16.229], [1.432, 0.791, 16.765], [3.238, 7.274, 18.546], [4.234, 2.084, 16.164], [8.825, 7.435, 20.843], [3.532, 9.189, 22.793], [8.826, 0.436, 20.844], [0.724, 2.192, 22.848], [1.249, 9.272, 17.051], [5.752, 2.38, 14.855], [9.56, 5.387, 16.113], [6.298, 0.443, 21.035], [3.573, 3.938, 20.837], [1.045, 3.941, 21.032], [4.826, 7.441, 22.422], [3.051, 1.476, 14.59], [7.414, 9.192, 21.328], [2.16, 2.192, 21.32], [7.803, 7.976, 17.043], [5.972, 2.191, 22.848], [7.974, 0.503, 16.989], [2.842, 3.471, 16.811], [8.296, 8.128, 14.188], [4.825, 0.44, 22.42], [10.078, 3.94, 22.426], [8.806, 0.52, 18.77], [2.452, 2.356, 19.128], [1.047, 7.44, 21.034], [6.299, 7.442, 21.037], [3.743, 3.984, 18.688], [4.826, 3.941, 22.421], [5.972, 5.69, 22.849], [1.562, 3.606, 12.5], [6.471, 6.476, 17.418], [5.936, 9.417, 15.495], [7.412, 2.192, 21.327], [3.531, 2.189, 22.79], [3.532, 5.692, 22.792], [0.725, 5.69, 22.847], [10.078, 7.44, 22.426], [7.725, 9.261, 19.3], [8.954, 7.703, 18.752], [3.575, 7.437, 20.835], [5.166, 2.977, 17.76], [2.426, 9.151, 18.908], [8.823, 3.939, 20.844], [7.413, 5.692, 21.329], [5.972, 9.193, 22.848], [1.094, 2.504, 17.579], [9.991, 6.265, 17.757], [8.833, 3.394, 19.104], [6.955, 6.271, 9.888], [6.372, 1.547, 17.955], [2.767, 7.294, 15.03], [3.679, 2.87, 9.329], [7.234, 6.587, 14.181], [3.42, 0.408, 18.989], [0.302, 1.962, 14.083], [4.708, 0.438, 17.326], [7.789, 0.626, 14.165], [4.012, 3.969, 12.682], [2.094, 7.423, 16.935], [6.365, 7.546, 12.272]]}, "structure_after_r2SCAN": {"cell_angstrom": [10.5, 10.5, 28.0], "elements": "O O O Si O O Si O O Si Si Si O O Si Si O Si O Si O Si Si Si O O Si O Si O O O Si Si O O Si O O Si O O Si O O O O O O O O O O Si O Si Si O O Si O O O O O O O O Si O O O O Hf Hf O O O O O O O O Hf Hf O O Hf O O O Hf O O O O Hf Hf O O O O Hf O Hf O O O Hf O Hf Hf O O O O O Hf Hf Hf O O O Hf Hf O O Hf O Hf O O O Hf O Hf O O O O Hf O Hf O Li O Li Li Li Li Li Ba O O Ba O O", "tags": "0110111100111100010000100000110111010111101111010000110011100111100010102121122122212112121111111122221112222122121112211221221112222211211222111111111111111", "positions_angstrom": [[9.99, 1.163, 5.348], [6.888, 1.319, 10.59], [5.434, 9.696, 10.575], [6.334, 0.602, 7.138], [10.233, 8.352, 9.321], [3.533, 9.888, 15.845], [8.108, 4.052, 11.843], [10.5, 9.068, 11.899], [8.33, 4.993, 7.84], [7.31, 4.896, 9.105], [0.137, 1.824, 9.253], [4.388, 8.671, 9.841], [8.174, 9.433, 10.564], [0.061, 3.065, 10.222], [10.016, 8.405, 7.729], [2.273, 7.023, 6.958], [2.165, 5.665, 6.06], [7.34, 6.704, 11.374], [5.89, 4.426, 8.424], [10.462, 2.546, 6.137], [2.137, 4.033, 8.129], [7.879, 7.685, 5.915], [4.683, 7.599, 12.442], [8.198, 4.75, 6.224], [9.816, 9.944, 7.228], [5.176, 10.099, 6.586], [4.969, 8.501, 6.808], [7.59, 0.715, 6.119], [6.793, 1.716, 13.621], [4.121, 6.48, 13.424], [8.616, 7.689, 7.352], [7.527, 2.864, 12.705], [0.564, 4.123, 11.334], [9.52, 8.535, 10.77], [2.608, 6.528, 8.483], [7.844, 3.885, 10.24], [9.007, 10.452, 5.903], [1.781, 9.129, 14.27], [3.59, 4.515, 10.208], [7.89, 0.314, 9.804], [2.303, 0.404, 12.045], [3.49, 7.952, 6.363], [5.008, 9.797, 16.529], [8.892, 7.13, 11.314], [9.34, 0.94, 9.595], [5.532, 1.088, 12.679], [8.546, 9.016, 5.151], [7.281, 5.365, 12.327], [6.987, 0.029, 8.503], [0.841, 7.789, 7.007], [8.214, 6.169, 5.381], [1.482, 3.083, 5.776], [5.193, 8.451, 17.422], [5.478, 0.711, 11.099], [6.249, 7.796, 6.07], [5.566, 3.624, 7.025], [2.408, 5.165, 9.377], [4.385, 9.073, 12.975], [1.571, 1.117, 9.517], [2.477, 4.132, 6.544], [10.492, 2.224, 7.72], [9.652, 4.372, 12.154], [4.1, 1.381, 10.435], [3.027, 9.554, 9.719], [4.158, 7.453, 10.873], [5.664, 2.043, 7.338], [4.088, 3.887, 6.397], [4.992, 8.235, 8.397], [2.658, 0.437, 10.5], [6.736, 4.058, 5.977], [1.113, 5.348, 10.382], [9.41, 3.754, 5.794], [3.796, 0.727, 20.591], [8.068, 9.765, 15.468], [2.384, 5.983, 21.076], [7.805, 2.309, 19.005], [4.859, 6.029, 17.822], [9.004, 2.485, 22.556], [9.006, 9.481, 22.557], [2.573, 5.862, 18.946], [1.269, 0.734, 20.791], [6.52, 4.235, 20.791], [0.947, 9.484, 22.603], [3.24, 10.371, 13.826], [10.3, 0.733, 22.183], [10.398, 2.32, 18.554], [10.43, 9.529, 18.071], [2.385, 9.483, 21.076], [10.777, 6.548, 14.45], [9.005, 5.985, 22.558], [7.732, 5.732, 15.762], [10.398, 8.372, 13.815], [10.191, 9.665, 15.393], [7.697, 6.322, 18.811], [10.547, 3.798, 16.006], [1.491, 1.095, 16.406], [3.436, 7.575, 18.309], [4.456, 2.317, 16.084], [9.048, 7.728, 20.598], [3.755, 9.481, 22.549], [9.048, 0.729, 20.6], [0.946, 2.484, 22.604], [1.468, 9.525, 16.712], [6.009, 2.482, 14.799], [9.774, 5.619, 15.876], [6.521, 0.736, 20.79], [3.795, 4.231, 20.593], [1.267, 4.233, 20.788], [5.048, 7.733, 22.178], [3.348, 1.818, 14.406], [7.636, 9.484, 21.084], [2.383, 2.484, 21.075], [7.938, 8.221, 16.854], [6.194, 2.484, 22.604], [8.201, 0.796, 16.74], [3.052, 3.752, 16.591], [8.448, 8.269, 14.052], [5.048, 0.732, 22.176], [10.3, 4.233, 22.182], [9.054, 0.804, 18.536], [2.695, 2.606, 18.86], [1.27, 7.733, 20.79], [6.521, 7.735, 20.792], [3.933, 4.297, 18.468], [5.048, 4.233, 22.177], [6.195, 5.983, 22.605], [1.533, 3.522, 12.422], [6.677, 6.68, 17.238], [6.047, 9.787, 15.315], [7.635, 2.485, 21.082], [3.753, 2.482, 22.546], [3.755, 5.985, 22.548], [0.948, 5.982, 22.602], [10.3, 7.733, 22.182], [7.965, 9.552, 19.046], [9.176, 7.998, 18.531], [3.797, 7.729, 20.591], [5.412, 3.344, 17.522], [2.628, 9.449, 18.615], [9.045, 4.232, 20.6], [7.635, 5.984, 21.084], [6.194, 9.486, 22.604], [1.302, 2.774, 17.331], [10.169, 6.534, 17.488], [9.091, 3.672, 18.876], [6.954, 6.294, 9.848], [6.677, 1.931, 17.676], [2.733, 7.231, 14.813], [3.826, 2.947, 9.347], [7.38, 6.74, 14.088], [3.62, 0.685, 18.788], [0.143, 1.877, 14.089], [5.016, 0.745, 17.306], [8.004, 0.73, 13.932], [3.949, 3.968, 12.764], [2.318, 7.677, 16.67], [6.329, 7.598, 12.221]]}, "run_times": ["melt and quench of 2 cells with the learned potential PET-MAD, 64 runs (157 atoms): 1,957 to 4,808 s each on 4 vCPUs (AMD EPYC, Intel Xeon).", "r²SCAN relaxation, 126 runs (157 atoms): 85 to 944 s each on 16 vCPUs (AMD EPYC, Intel Xeon).", "HSE06 single point, 4 runs (157 atoms): 383 to 562 s each on 16 vCPUs (AMD EPYC)."]}